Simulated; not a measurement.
{"formula": "NdAg2Si2", "space_group": "I4/mmm", "property": "Bader charges", "method": {"name": "r²SCAN, with Bader's analysis of the density", "program": "our DFT code", "known_error": "In our tests on ten compounds of lanthanides with 4f in the core, our DFT code's charge on the lanthanide was 0.03 to 0.08 e higher than VASP's, and no other element's differed by more."}, "notes": ["A Bader charge is not an oxidation state: in a salt it's usually smaller, and in an alloy it also counts how the atoms share the space.", "Our own script averages the atoms' charges, and gives any maximum of the density on a bond between two like atoms of a non-metal or metalloid to those atoms.", "Electrons between the atoms, as in an electride, count as an atom's unless the density has a maximum there.", "The remaining notes are on the crystal's structure and ground state.", "Nd is calculated as trivalent, with its 4f electrons held in the core, so their moment and levels are left out. Its PAW file is pslibrary's, regenerated with an added f projector that was set by agreement with VASP."], "values": {"mean_charges_e": {"Nd": 1.57, "Ag": -0.37, "Si": -0.42}, "mean_basin_volumes_Å3": {"Nd": 20.0, "Ag": 19.1, "Si": 18.7}}, "structure": {"cell": {"a": 4.233, "c": 10.663}, "sites": [["Nd", "2a", 0, 0, 0], ["Ag", "4d", 0, 0.5, 0.25], ["Si", "4e", 0, 0, 0.391]], "relaxed_in": "r²SCAN", "starting_structure": "a measured one from the Crystallography Open Database"}, "ground_state": {"method": "r²SCAN", "program": "our DFT code", "energy_above_hull_meV_per_atom": 0, "magnetic_order_without_4f_moments": "none"}, "run_times": {"this_property": ["Our DFT code, r²SCAN single point with Bader charges (5 atoms, 864 k-points): 13 s on 4 vCPUs (AMD EPYC)."]}}